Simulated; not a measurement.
{"formula": "CaMg5", "space_group": "Cmmm", "property": "electric field gradients and quadrupole couplings", "method": {"name": "r²SCAN", "program": "dft", "known_error": "In our tests on 74 crystals, 83 quadrupole couplings of various elements lay typically 10% from the measured ones, and within 25% four times in five, though small ones can be far off."}, "notes": ["The gradients are for atoms at rest. Vzz is the tensor's principal value of largest size. A coupling is the size of eQVzz/h, for the isotope's tabulated quadrupole moment Q (Stone, IAEA, INDC(NDS)-0833, 2021). A site's number counts its element's sites in the structure's order."], "caution": "Some of these results are doubtful; see the notes after them.", "values": {"sites": {"Ca": {"Vzz_1e21_V_per_m2": 0.29, "asymmetry": 0.33, "isotope": "43Ca", "quadrupole_coupling_size_MHz": 0.29, "highest_NQR_line_MHz": 0.061}, "Mg1": {"Vzz_1e21_V_per_m2": 0.37, "asymmetry": 0.56, "Vzz_axis": "along b", "isotope": "25Mg", "quadrupole_coupling_size_MHz": 1.8, "highest_NQR_line_MHz": 0.512}, "Mg2": {"Vzz_1e21_V_per_m2": 0.19, "asymmetry": 0.19, "Vzz_axis": "along c", "isotope": "25Mg", "quadrupole_coupling_size_MHz": 0.918, "highest_NQR_line_MHz": 0.273}, "Mg3": {"Vzz_1e21_V_per_m2": 0.33, "asymmetry": 0.56, "Vzz_axis": "along b", "isotope": "25Mg", "quadrupole_coupling_size_MHz": 1.61, "highest_NQR_line_MHz": 0.458}}}, "structure": {"cell": {"a": 4.832, "b": 12.93, "c": 4.875}, "sites": [["Ca", "2a", 0, 0, 0], ["Mg", "2c", 0.5, 0, 0.5], ["Mg", "4i", 0, 0.3222, 0], ["Mg", "4j", 0, 0.1725, 0.5]], "relaxed_in": "r²SCAN", "starting_structure": "a calculated one from the Alexandria database"}, "ground_state": {"method": "r²SCAN", "program": "dft", "energy_above_hull_meV_per_atom": 57, "magnetic_order": "none"}, "notes_on_the_results": {"notes": ["At Ca, a coarser mesh of k-points may change the gradient by up to a quarter, or by 0.04 × 10²¹ V/m² where it is small.", "The remaining notes are on the crystal's structure and ground state.", "Another structure of this formula, one built by analogy with a form of SrMg₅, in space group P6/mmm, lies 12 meV per atom below the crystal."]}, "run_times": {"this_property": ["r²SCAN single point with electric field gradients (6 atoms, 2,646 k-points): 15 s on 16 vCPUs (Intel Xeon).", "r²SCAN single point with electric field gradients (6 atoms, 1,200 k-points): 13 s on 4 vCPUs (AMD EPYC).", "Together these used 4.9 vCPU-minutes."]}}